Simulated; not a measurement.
{"formula": "LaMgCu", "space_group": "C2/m", "property": "orbital make-up of the electronic states", "method": {"name": "r²SCAN, with Löwdin's projections of the states", "program": "our DFT code", "known_error": "In our tests on 61 crystals, our DFT code and VASP agreed within 0.05 eV on a centre and 1 point on a share nine times in ten, but another choice of orbitals often changes a share by 10 to 60% of itself, and typically moves a centre by 0.1 eV, or by 0.3 for an early metal's d and 0.7 for a metal's p."}, "notes": ["Our DFT code projects the states on free atoms' orbitals, made orthogonal by Löwdin's method, and our own script averages over energy, so counts and shares are approximate.", "A shell's centre is the mean energy of the middle 80% of its filled states, over all its element's atoms, and its marks are the means around their 10% and 90% points. Its count includes its share of the bonds, so a formally empty shell has one too.", "Energies are from the Fermi level, and states are counted down to −12 eV, or −17 for La 5d. A shell may have gaps between its marks, so its centre is a mean and needn't be a level. Weight in a distant band can pull a mark far out, and the centre too.", "Densities of states are of both spins, and are converged to about 5%, except beside narrow peaks and in dips. Those at the Fermi level are averaged over about 0.1 eV, so beside a steep edge they take in its tail.", "The rest of the states lies in shells that aren't named, such as most elements' outer s, or in no orbital, as between the atoms. Most metals' empty p shells aren't projected on, so their neighbours' counts and shares take in part of that weight.", "The d shell of La is wide enough to take in part of the neighbours' states, so its weight in the filled states and at the Fermi level can be too high.", "The f shell of La is empty in the free atom, so its count is mixed in from other states, and its weight in the filled states and at the Fermi level depends much on the projection."], "caution": "The crystal's structure or ground state is in some doubt; see the notes after the results.", "values": {"filled_shells": {"La 5d": {"electrons_per_atom": 2.7, "centre_eV": -1.51, "lower_mark_eV": -3.9, "upper_mark_eV": -0.2}, "La 4f": {"electrons_per_atom": 0.1, "centre_eV": -1.34, "lower_mark_eV": -3.6, "upper_mark_eV": -0.1}, "Cu 3d": {"electrons_per_atom": 9.7, "centre_eV": -3.28, "lower_mark_eV": -3.8, "upper_mark_eV": -2.7}}, "states_at_the_fermi_level_per_eV_per_atom": 0.78, "mean_states_per_eV_per_atom_in_ranges_from_the_fermi_level": {"−1.5 to 0 eV": 0.61, "−0.3 to 0 eV": 0.85, "0 to 0.3 eV": 0.93, "0 to 1.5 eV": 0.79}, "shares_at_the_fermi_level_percent": {"La 5d": 61, "La 4f": 5, "Cu 3d": 3, "the rest": 31}, "states_at_the_fermi_level_per_eV_per_atom_of_its_element": {"La 5d": 1.42, "La 4f": 0.11, "Cu 3d": 0.077}}, "structure": {"cell": {"a": 12.476, "b": 4.445, "c": 5.419, "beta": 100.7}, "sites": [["La", "4i", 0.1283, 0, 0.3051], ["Mg", "4i", 0.4105, 0, 0.2082], ["Cu", "4i", 0.2238, 0, 0.8652]], "relaxed_in": "r²SCAN", "starting_structure": "a calculated one from the Alexandria database"}, "ground_state": {"method": "r²SCAN", "program": "our DFT code", "energy_above_hull_meV_per_atom": 24, "magnetic_order": "none"}, "notes_on_the_results": {"notes": ["Within 1.5 eV of the Fermi level the density of states, per eV and atom and averaged over about 0.1 eV, is highest (1.10) at the upper end of that range. Within 1.5 eV of the Fermi level it is lowest (0.40) at −1.05 eV.", "The remaining notes are on the crystal's structure and ground state.", "Another structure of this formula, one from the Materials Project in space group P-62m, lies 15 meV per atom below the crystal."]}, "run_times": {"this_property": ["Our DFT code, r²SCAN single point with density of states (6 atoms, 567 k-points, 3,328-point k-mesh for the density of states): 46 s on 16 vCPUs (Intel Xeon)."]}}